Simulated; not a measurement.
{"material": "amorphous Zr₈₁Al₁₉ oxide", "family": "amorphous high-κ oxides", "design": {"base": "Zr", "second": "Al", "second_percent": 19, "third": null, "third_percent": 0, "fourth": null, "fourth_percent": 0, "nitrogen": 0}, "nominal_atomic_percent": {"Al": 6.54, "O": 65.58, "Zr": 27.88}, "method": "One cell of this glass, which learned potentials quenched from the melt and DFT then relaxed. One cell's values scatter about the glass's. Springs kept the hot anions from pairing. So fast a quench leaves more disorder than a real glass has, and the composition may really crystallise or unmix. VASP then calculated the cells in r²SCAN+rVV10 at one k-point, without spin. A cell counts as relaxed if no force is over 0.15 eV/Å. A learned potential proposes how the ions follow a strain or a field, and directions in which it slides are pinned. That can leave one cell's modulus a fifth too high. The moduli are Voigt's averages, an upper bound. Neighbours are counted within 1.32 times the cation's usual distance to its three nearest anions, and their means are over the cations. The mean bond length averages each kind of bond's median. The formation energy is from the elements' crystals and molecules, whose runs had their own cutoff and k-meshes, with no correction. The electrons' responses are plain r²SCAN's. The spectrum is of independent electrons on a finer mesh, with the empty bands raised by HSE06's shift. Tauc's line is fitted where α is 30,000 to 200,000 per cm, and no gap is given where it ends well below the cells' lowest transitions. The index is at 633 nm, from ε∞ in a finite field, with that spectrum's dispersion.", "check_against_measurements": {"summary": "Against measurements on dense films and bulk glasses of oxides and oxynitrides, this method's mean error, and its root-mean-square error in a change, were: density 1% low and 5% (45 cases); Young's modulus 18% low and 21% (29 cases); index 1% high and 3% (34 cases); dielectric constant κ 3% low and 37% (76 cases); Tauc gap 13% low and 23% (31 cases, and 1 with no value). Over amorphous materials of all sorts, they were 1% high and 2% for 50 bond lengths, and 1% high and 13% for 53 coordination numbers. No formation energy or thermal conductivity was compared.", "properties": {"density": {"bar": "met", "least_change_taken_as_resolved": "12%"}, "Young's modulus": {"bar": "missed, with an error in a change of 21% (23% among films), against a bar of 11% and 64% for predicting no change", "least_change_taken_as_resolved": "26%"}, "refractive index": {"bar": "missed, with an error in a change of 4.1% among films, against a bar of 3.5% and 19% for predicting no change", "least_change_taken_as_resolved": "7%"}, "dielectric constant κ": {"bar": "missed, with an error in a change of 37% (45% among films), against a bar of 15% and 90% for predicting no change", "least_change_taken_as_resolved": "57%"}, "Tauc gap": {"bar": "missed, with an error in a change of 23%, against a bar of 9% and 39% for predicting no change", "least_change_taken_as_resolved": "26%"}, "mean bond length": {"bar": "missed, with an error in a change of 2.7% among films, against a bar of 2% and 22% for predicting no change", "least_change_taken_as_resolved": "4%"}, "mean coordination number": {"bar": "missed, with an error in a change of 13% (15% among films), against a bar of 10% and 69% for predicting no change", "least_change_taken_as_resolved": "17%"}}}, "known_limit": "In the comparison with measurements, five of nine films with much La or Zr had a calculated κ of 1.6 to 1.8 times the measured one, though two of LaLuO₃ had a third too little. So a rise in κ that comes from adding either may not be real.", "atoms_in_the_cell": {"Al": 6, "O": 65, "Zr": 28}, "density_g_per_cm3": 5.167, "youngs_modulus_gpa": 147.111, "mean_coordination": 6.059, "mean_bond_length_angstrom": 2.074, "formation_energy_ev_per_atom": -3.602, "static_dielectric_constant": 22.985, "refractive_index": 2.117, "tauc_gap_ev": 5.248, "bulk_modulus_gpa": 131.75, "shear_modulus_gpa": 55.983, "electronic_dielectric_constant": 4.339, "hse06_gap_between_levels_at_gamma_ev": 5.328, "failures": [], "structure_from_the_learned_potential": {"cubic_cell_side_angstrom": 10.647, "positions_angstrom": {"Al": [[5.806, 3.74, 7.957], [2.072, 10.595, 0.099], [10.557, 2.874, 8.291], [6.916, 10.161, 0.818], [1.287, 5.898, 9.655], [7.711, 7.915, 2.025]], "O": [[5.74, 0.957, 1.335], [10.575, 2.657, 10.028], [0.895, 8.596, 5.411], [0.024, 3.53, 2.051], [5.155, 7.492, 4.995], [3.443, 10.326, 5.956], [8.028, 3.739, 0.96], [1.861, 4.105, 4.846], [1.179, 6.799, 3.435], [7.633, 8.545, 0.365], [7.059, 4.839, 8.522], [8.472, 0.609, 0.848], [2.42, 8.828, 7.684], [7.579, 9.613, 2.627], [9.537, 1.415, 8.045], [7.464, 0.932, 5.447], [4.358, 4.522, 7.484], [3.548, 10.132, 9.598], [9.831, 4.385, 7.972], [0.593, 0.789, 1.069], [0.36, 1.313, 3.843], [1.714, 5.495, 7.941], [8.425, 1.932, 3.229], [2.48, 7.11, 10.277], [6.691, 6.555, 2.34], [5.659, 3.04, 9.594], [3.153, 8.849, 3.752], [5.088, 6.223, 10.468], [3.568, 2.395, 5.688], [0.051, 7.031, 8.784], [0.104, 8.98, 0.347], [6.421, 10.548, 9.673], [3.011, 1.529, 0.253], [5.592, 2.305, 4.004], [8.993, 9.623, 9.152], [7.105, 4.182, 3.466], [5.287, 9.102, 1.109], [5.494, 10.337, 4.168], [4.326, 1.246, 7.9], [5.35, 3.996, 1.349], [5.924, 9.736, 6.608], [2.707, 9.351, 1.184], [7.909, 7.573, 4.546], [2.183, 4.418, 10.333], [7.452, 5.041, 5.845], [0.898, 0.387, 6.268], [0.305, 6.12, 0.585], [8.378, 6.045, 0.108], [9.325, 9.916, 4.439], [3.078, 0.963, 3.305], [5.149, 8.145, 8.434], [4.446, 5.084, 4.06], [10.068, 6.639, 6.094], [0.535, 9.358, 2.953], [6.28, 2.681, 6.663], [2.891, 6.789, 6.078], [1.122, 0.141, 9.245], [3.28, 6.731, 1.993], [7.994, 7.366, 8.401], [9.402, 7.358, 2.237], [8.421, 9.591, 6.691], [9.525, 2.756, 5.632], [2.716, 3.706, 2.151], [1.599, 2.559, 7.757], [9.668, 5.119, 3.761]], "Zr": [[3.693, 5.138, 0.894], [3.72, 3.11, 3.814], [5.176, 1.057, 5.86], [1.142, 7.364, 7.063], [0.103, 3.448, 4.108], [1.683, 10.326, 4.45], [1.421, 2.784, 0.754], [9.439, 5.178, 1.715], [2.629, 4.07, 6.851], [4.854, 1.212, 9.891], [7.156, 9.178, 8.262], [7.265, 9.512, 4.828], [9.367, 7.783, 10.137], [7.554, 3.027, 5.07], [6.833, 2.597, 2.096], [2.42, 0.391, 7.703], [10.089, 7.649, 4.287], [9.651, 0.294, 2.601], [4.291, 10.136, 2.6], [3.192, 6.769, 4.063], [4.212, 8.449, 6.639], [6.456, 6.005, 4.229], [9.896, 0.545, 9.974], [1.294, 7.847, 1.592], [8.633, 5.743, 7.358], [6.694, 4.958, 10.509], [9.495, 0.619, 6.156], [4.171, 8.231, 10.268]]}}, "structure_relaxed_by_dft": {"cubic_cell_side_angstrom": 10.647, "positions_angstrom": {"Al": [[5.818, 3.744, 7.954], [2.083, 10.601, 0.1], [10.564, 2.875, 8.289], [6.911, 10.164, 0.818], [1.292, 5.897, 9.669], [7.71, 7.917, 2.008]], "O": [[5.734, 0.948, 1.337], [10.577, 2.653, 10.025], [0.895, 8.611, 5.425], [0.005, 3.527, 2.05], [5.145, 7.481, 4.991], [3.444, 10.33, 5.961], [8.028, 3.748, 0.968], [1.865, 4.107, 4.837], [1.171, 6.819, 3.438], [7.626, 8.549, 0.35], [7.065, 4.85, 8.519], [8.469, 0.604, 0.848], [2.432, 8.817, 7.685], [7.579, 9.607, 2.616], [9.548, 1.411, 8.043], [7.456, 0.925, 5.453], [4.376, 4.532, 7.474], [3.555, 10.14, 9.608], [9.837, 4.381, 7.953], [0.601, 0.786, 1.064], [0.356, 1.308, 3.837], [1.721, 5.487, 7.964], [8.419, 1.92, 3.238], [2.466, 7.123, 10.285], [6.712, 6.538, 2.323], [5.672, 3.045, 9.589], [3.149, 8.853, 3.757], [5.08, 6.222, 10.481], [3.579, 2.408, 5.694], [0.06, 7.028, 8.79], [0.094, 8.987, 0.35], [6.423, 10.557, 9.678], [3.011, 1.539, 0.26], [5.607, 2.307, 4.003], [8.993, 9.628, 9.15], [7.113, 4.179, 3.458], [5.295, 9.096, 1.121], [5.496, 10.336, 4.161], [4.326, 1.25, 7.906], [5.35, 3.98, 1.344], [5.919, 9.728, 6.607], [2.706, 9.352, 1.187], [7.902, 7.568, 4.548], [2.19, 4.421, 10.347], [7.444, 5.037, 5.838], [0.9, 0.396, 6.266], [0.306, 6.113, 0.593], [8.374, 6.054, 0.103], [9.321, 9.905, 4.439], [3.083, 0.976, 3.308], [5.144, 8.149, 8.442], [4.45, 5.083, 4.025], [10.066, 6.651, 6.096], [0.532, 9.37, 2.952], [6.296, 2.669, 6.678], [2.878, 6.761, 6.079], [1.129, 0.14, 9.248], [3.279, 6.748, 1.995], [8.004, 7.372, 8.383], [9.402, 7.367, 2.234], [8.421, 9.594, 6.696], [9.522, 2.748, 5.625], [2.704, 3.706, 2.159], [1.601, 2.564, 7.748], [9.667, 5.119, 3.769]], "Zr": [[3.69, 5.135, 0.918], [3.728, 3.1, 3.818], [5.193, 1.053, 5.873], [1.144, 7.359, 7.068], [0.104, 3.451, 4.108], [1.686, 10.333, 4.455], [1.414, 2.784, 0.768], [9.426, 5.185, 1.722], [2.637, 4.086, 6.844], [4.852, 1.22, 9.899], [7.151, 9.181, 8.27], [7.259, 9.509, 4.826], [9.365, 7.787, 10.122], [7.553, 3.019, 5.063], [6.835, 2.59, 2.096], [2.42, 0.403, 7.7], [10.084, 7.675, 4.296], [9.656, 0.287, 2.597], [4.288, 10.137, 2.601], [3.188, 6.77, 4.061], [4.211, 8.441, 6.641], [6.459, 5.996, 4.221], [9.901, 0.544, 9.972], [1.281, 7.85, 1.591], [8.63, 5.739, 7.344], [6.691, 4.955, 10.509], [9.488, 0.613, 6.157], [4.17, 8.221, 10.281]]}}, "run_times": ["melt and quench on the learned potential PET-MAD-S 1.6 (with VASP's single points, to correct its pressure), 6 runs (96 to 104 atoms): 5,960 to 15,586 s each on 4 vCPUs (AMD EPYC).", "r²SCAN+rVV10 relaxation in VASP, 6 runs (96 to 104 atoms): 327 to 716 s each on 16 vCPUs (AMD EPYC).", "r²SCAN response to a field in VASP, 4 runs (96 to 104 atoms): 927 to 2,766 s each on 16 vCPUs (AMD EPYC, Intel Xeon).", "r²SCAN+rVV10 force constants in VASP, 4 runs (96 to 104 atoms): 488 to 833 s each on 16 vCPUs (AMD EPYC, Intel Xeon).", "r²SCAN+rVV10 elastic constants in VASP, 6 runs (96 to 104 atoms): 596 to 1,168 s each on 16 vCPUs (AMD EPYC, Intel Xeon).", "HSE06 levels in VASP, 4 runs (96 to 104 atoms): 236 to 284 s each on 16 vCPUs (AMD EPYC).", "r²SCAN optical spectrum in VASP, 4 runs (96 to 104 atoms): 578 to 1,097 s each on 16 vCPUs (AMD EPYC, Intel Xeon)."]}